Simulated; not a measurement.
{"material": "amorphous SiO₂/largely crystalline HfO₂ with an oxide layer of 75% Ti and 25% Ce", "family": "dipole layers between amorphous silica and largely crystalline hafnia", "design": {"dopant": "Ti", "codopant": "Ce", "share": 25}, "added_cations_1e14_per_cm2": {"Ce": 1.81, "Ti": 5.44}, "method": "Learned potentials made this structure. NEP89 quenched the two films, and PET-MAD relaxed them, and then, with every mass set to 25 u, melted the middle of the stack at 5000 K, held it at 3200 K for 4.5 ps, cooled it to 1400 K in 9 ps and then to 100 K, and relaxed it. r²SCAN at 500 eV (PAW, Γ point, dipole correction) then relaxed it for up to 12 steps, towards 0.12 eV/Å. Atoms tagged 0 stayed where the potentials put them, and those tagged 2 moved as one body. The undoped stacks' and crystalline oxides' values were calculated beforehand in the DFT code, with the same PAW files. A threshold shift is the vacuum step of a blank, which is the same stack with a layer of HfO₂, less this stack's.", "check_against_measurements": "This method missed its check: for six elements, differences between mean shifts were 0.32 V off, where 0.25 was allowed and predicting no change gives 0.44. That supports a large change's direction, and not its size. The other quantities are unchecked. No measured shift was compared for Ce. Measured with Ti alone, in other stacks: about +0.25 V for 1 nm of its oxide (Maeng et al., Applied Physics Letters 96, 082905, 2010).", "limits": "There is no silicon channel, gate metal or fixed charge, and the layer was put at the interface by hand. The potentials have no explicit long-range electrostatics. PET-MAD's energies favour large dipoles more than r²SCAN's do, so it probably exaggerates differences between layers. The slab's free faces can set its gap. The melt's height is fixed by an assumed volume for each oxide, which the added thickness mostly repeats.", "note": "This is one small glass. Its step scatters from glass to glass by 0.6 to 1.2 V, depending on the layer, so only the mean of many is a prediction. A state's shares are as the DFT code divides it among the atoms, and another division would give other shares.", "zero_of_the_shifts": "The blank only adds HfO₂ to HfO₂, which should shift nothing, yet its vacuum step lies 0.26 ± 0.05 V from that of the stack with no layer, for an unknown cause. So the zero of these shifts is unsure by about that much, and those from the blank were mostly more negative than the measured ones.", "threshold_shift_of_all_cells_V": {"mean": -0.278, "standard_error": 0.061, "cells": 122, "mean_from_the_stack_with_no_layer": -0.015}, "r2SCAN": {"vacuum_step_hafnia_less_silica_eV": -1.666, "slab_gap_eV": 2.046, "highest_filled_state_shares": {"O": 0.91, "Si": 0.0, "Hf": 0.03, "Ti": 0.01, "Ce": 0.05}, "lowest_empty_state_shares": {"O": 0.04, "Si": 0.0, "Hf": 0.0, "Ti": 0.0, "Ce": 0.96}, "threshold_shift_V": 0.278, "largest_force_left_eV_per_angstrom": 0.119, "dopants": {"Ce": {"effective_coordination_number": 4.05, "oxygen_bond_angstrom": 2.174, "share_of_its_oxygens_on_Si": 0.25, "share_of_its_oxygens_on_Hf": 0.62}, "Ti": {"effective_coordination_number": 4.4, "oxygen_bond_angstrom": 1.874, "share_of_its_oxygens_on_Si": 0.26, "share_of_its_oxygens_on_Hf": 0.65}}, "Si_O_Si_bridges": 44, "oxygens_on_one_Si": 8, "O_O_bonds": 0}, "structure_from_the_learned_potentials": {"cell_angstrom": [10.5, 10.5, 29.0], "elements": "O O O Si O O Si Si O O O O O O Si O O Si Si O O O Si O O Si Si Si Si O O O Si Si O O O O O O O O O Si O Si O O O O O O Si Si Si O Si O Si O Si O O Si O Si Si O O O O O O O Hf O O O Hf O O O Hf O O O O Hf Hf Hf O Hf Hf Hf O Hf Hf O Hf O Hf Hf O O O Hf Hf O O O O O Hf O O O Hf O O O Hf Hf O Hf O Hf Hf O O O O O O O O O Hf O O O O O O O O O Ti Ti O Ti Ti Ce O O O O O Ti Ce O O O O O O O O Ti", "tags": "001010111011001110000110000011110101011110001100110011000111111100001100212122211211121222112121112111212212211112122212222121111112221122221212111111111111111111111111", "positions_angstrom": [[1.993, 1.491, 8.788], [4.124, 2.274, 7.391], [2.105, 6.532, 11.819], [9.264, 4.665, 5.866], [8.745, 9.269, 10.246], [5.684, 2.677, 5.359], [4.403, 10.08, 9.459], [3.853, 3.911, 11.056], [8.042, 1.215, 9.942], [8.797, 4.752, 7.421], [7.125, 8.291, 12.048], [1.01, 5.714, 9.563], [2.145, 7.383, 7.851], [10.11, 0.345, 8.543], [6.273, 5.526, 10.238], [0.955, 0.054, 10.913], [3.715, 3.474, 9.521], [0.971, 0.713, 7.78], [4.201, 2.12, 5.785], [4.209, 0.537, 5.423], [8.827, 8.846, 5.876], [4.539, 2.823, 12.027], [8.648, 10.443, 9.136], [0.707, 1.694, 6.497], [6.186, 9.282, 5.855], [2.077, 8.446, 6.618], [9.853, 7.606, 6.186], [4.667, 9.713, 6.244], [4.006, 1.299, 12.072], [2.3, 8.927, 12.217], [8.844, 3.711, 9.734], [6.537, 4.603, 8.934], [0.854, 7.152, 8.815], [8.774, 4.439, 11.218], [7.365, 2.613, 7.49], [4.93, 5.108, 11.049], [4.688, 10.034, 7.832], [3.064, 9.199, 9.712], [10.241, 4.978, 11.681], [0.746, 8.203, 10.016], [2.439, 1.478, 12.51], [10.065, 7.369, 7.812], [2.804, 2.816, 5.212], [7.881, 3.848, 8.408], [4.135, 0.84, 10.495], [0.932, 1.004, 12.214], [1.689, 9.894, 7.223], [1.978, 3.761, 7.489], [8.097, 3.331, 12.217], [6.04, 7.063, 9.861], [3.549, 8.567, 5.943], [7.71, 10.076, 7.879], [3.135, 7.538, 12.571], [1.242, 5.344, 11.139], [2.926, 2.761, 8.358], [8.186, 3.61, 5.193], [1.425, 3.113, 6.104], [5.703, 9.49, 10.199], [8.499, 9.129, 11.866], [8.254, 0.146, 12.489], [5.874, 8.144, 11.055], [6.309, 6.486, 14.784], [4.702, 0.459, 13.271], [1.782, 9.209, 10.691], [9.304, 6.249, 5.45], [7.235, 2.443, 5.868], [7.643, 9.903, 6.269], [7.726, 0.898, 5.577], [7.642, 5.579, 11.123], [2.284, 4.135, 11.44], [0.268, 4.088, 5.533], [0.856, 7.983, 5.634], [8.288, 4.84, 23.754], [9.415, 8.32, 20.096], [1.744, 3.088, 23.378], [1.586, 1.456, 19.972], [8.286, 1.341, 23.75], [0.273, 10.089, 21.993], [9.659, 8.338, 22.279], [4.191, 1.38, 20.142], [1.136, 3.096, 14.916], [0.271, 3.09, 21.991], [7.911, 9.864, 19.749], [9.512, 3.187, 18.263], [1.699, 4.746, 19.885], [2.996, 10.096, 21.795], [5.793, 0.931, 16.266], [1.745, 10.089, 23.38], [1.745, 6.587, 23.374], [6.996, 6.588, 23.382], [1.095, 5.092, 16.612], [2.882, 3.043, 19.68], [4.411, 8.34, 22.277], [10.421, 8.351, 18.08], [3.039, 8.34, 23.746], [0.205, 1.407, 18.482], [7.946, 6.71, 19.71], [2.565, 10.041, 15.017], [6.992, 3.088, 23.379], [3.264, 1.822, 15.523], [8.096, 3.252, 19.672], [7.786, 6.432, 16.096], [0.596, 1.339, 23.806], [4.064, 5.995, 18.0], [3.039, 4.838, 23.745], [9.659, 1.339, 22.279], [0.263, 4.93, 18.498], [5.848, 8.342, 23.807], [5.521, 3.087, 21.989], [3.642, 8.365, 20.026], [1.036, 9.872, 18.79], [4.094, 3.155, 17.917], [6.981, 9.394, 16.628], [2.998, 6.59, 21.791], [1.208, 6.91, 18.79], [5.524, 6.59, 21.992], [4.406, 1.338, 22.279], [0.598, 4.841, 23.804], [8.957, 4.855, 15.587], [8.247, 10.089, 21.796], [6.994, 10.089, 23.379], [9.657, 4.839, 22.279], [8.289, 8.339, 23.752], [2.687, 3.593, 16.296], [0.598, 8.336, 23.805], [2.988, 6.462, 19.635], [2.875, 10.238, 19.631], [9.087, 1.292, 19.991], [1.508, 3.033, 18.051], [6.624, 7.639, 17.422], [6.86, 5.009, 19.648], [8.246, 6.589, 21.796], [0.273, 6.588, 21.985], [5.847, 4.838, 23.804], [6.427, 2.706, 18.737], [0.498, 0.916, 16.556], [4.41, 4.838, 22.275], [5.845, 1.338, 23.805], [2.992, 3.084, 21.792], [3.038, 1.34, 23.755], [4.225, 4.729, 20.161], [8.243, 3.092, 21.795], [6.828, 8.252, 20.099], [5.525, 10.09, 21.986], [0.468, 0.381, 13.658], [10.338, 2.09, 11.779], [8.568, 1.686, 11.617], [1.485, 1.113, 15.101], [8.824, 9.744, 17.924], [5.244, 1.283, 17.971], [5.446, 4.561, 18.406], [0.612, 8.352, 14.258], [3.054, 7.393, 14.15], [3.717, 0.253, 17.906], [4.6, 7.717, 11.958], [8.316, 8.34, 15.58], [6.41, 10.444, 18.541], [0.135, 4.75, 15.059], [4.59, 6.738, 15.789], [9.158, 6.519, 17.991], [5.22, 9.103, 15.556], [9.382, 4.934, 20.151], [9.736, 8.449, 12.618], [3.759, 4.865, 15.361], [0.633, 8.242, 16.274], [0.385, 6.219, 14.123], [6.355, 5.079, 17.012], [4.299, 0.152, 15.076]]}, "structure_after_r2SCAN": {"cell_angstrom": [10.5, 10.5, 29.0], "elements": "O O O Si O O Si Si O O O O O O Si O O Si Si O O O Si O O Si Si Si Si O O O Si Si O O O O O O O O O Si O Si O O O O O O Si Si Si O Si O Si O Si O O Si O Si Si O O O O O O O Hf O O O Hf O O O Hf O O O O Hf Hf Hf O Hf Hf Hf O Hf Hf O Hf O Hf Hf O O O Hf Hf O O O O O Hf O O O Hf O O O Hf Hf O Hf O Hf Hf O O O O O O O O O Hf O O O O O O O O O Ti Ti O Ti Ti Ce O O O O O Ti Ce O O O O O O O O Ti", "tags": "001010111011001110000110000011110101011110001100110011000111111100001100212122211211121222112121112111212212211112122212222121111112221122221212111111111111111111111111", "positions_angstrom": [[1.993, 1.491, 8.788], [4.124, 2.274, 7.391], [2.11, 6.556, 11.774], [9.264, 4.665, 5.866], [8.732, 9.279, 10.231], [5.684, 2.677, 5.359], [4.395, 10.103, 9.445], [3.863, 3.93, 11.044], [8.048, 1.235, 9.927], [8.797, 4.752, 7.421], [7.113, 8.322, 12.035], [1.006, 5.708, 9.544], [2.145, 7.383, 7.851], [10.11, 0.345, 8.543], [6.279, 5.551, 10.219], [0.918, 0.047, 10.907], [3.713, 3.489, 9.514], [0.971, 0.713, 7.78], [4.201, 2.12, 5.785], [4.209, 0.537, 5.423], [8.827, 8.846, 5.876], [4.538, 2.84, 12.022], [8.646, 10.457, 9.127], [0.707, 1.694, 6.497], [6.186, 9.282, 5.855], [2.077, 8.446, 6.618], [9.853, 7.606, 6.186], [4.667, 9.713, 6.244], [3.994, 1.32, 12.032], [2.298, 8.943, 12.202], [8.837, 3.716, 9.741], [6.545, 4.62, 8.926], [0.854, 7.152, 8.815], [8.773, 4.471, 11.209], [7.365, 2.613, 7.49], [4.947, 5.119, 11.039], [4.688, 10.034, 7.832], [3.051, 9.234, 9.703], [10.245, 5.001, 11.664], [0.743, 8.203, 10.011], [2.427, 1.497, 12.457], [10.065, 7.369, 7.812], [2.804, 2.816, 5.212], [7.881, 3.848, 8.408], [4.133, 0.88, 10.457], [0.915, 1.028, 12.179], [1.689, 9.894, 7.223], [1.978, 3.761, 7.489], [8.11, 3.374, 12.224], [6.038, 7.087, 9.84], [3.549, 8.567, 5.943], [7.71, 10.076, 7.879], [3.134, 7.554, 12.533], [1.247, 5.352, 11.119], [2.926, 2.761, 8.358], [8.186, 3.61, 5.193], [1.425, 3.113, 6.104], [5.688, 9.518, 10.196], [8.489, 9.155, 11.848], [8.268, 0.17, 12.474], [5.869, 8.168, 11.034], [6.322, 6.471, 14.733], [4.686, 0.45, 13.21], [1.769, 9.222, 10.677], [9.304, 6.249, 5.45], [7.235, 2.443, 5.868], [7.643, 9.903, 6.269], [7.726, 0.898, 5.577], [7.647, 5.614, 11.105], [2.295, 4.156, 11.439], [0.268, 4.088, 5.533], [0.856, 7.983, 5.634], [8.273, 4.836, 23.707], [9.425, 8.312, 20.047], [1.729, 3.083, 23.331], [1.602, 1.451, 19.931], [8.271, 1.336, 23.703], [0.257, 10.084, 21.946], [9.644, 8.333, 22.232], [4.198, 1.375, 20.091], [1.165, 3.092, 14.875], [0.255, 3.085, 21.944], [7.931, 9.858, 19.693], [9.53, 3.188, 18.22], [1.713, 4.741, 19.83], [2.98, 10.091, 21.748], [5.794, 0.926, 16.208], [1.73, 10.084, 23.333], [1.73, 6.582, 23.327], [6.98, 6.583, 23.335], [1.128, 5.087, 16.568], [2.898, 3.039, 19.632], [4.396, 8.336, 22.229], [10.44, 8.347, 18.044], [3.024, 8.336, 23.699], [0.23, 1.41, 18.444], [7.967, 6.702, 19.665], [2.566, 10.04, 14.959], [6.976, 3.083, 23.332], [3.274, 1.81, 15.481], [8.114, 3.249, 19.62], [7.803, 6.447, 16.032], [0.581, 1.335, 23.759], [4.067, 5.976, 17.947], [3.024, 4.833, 23.697], [9.643, 1.334, 22.232], [0.277, 4.933, 18.448], [5.832, 8.337, 23.76], [5.506, 3.083, 21.941], [3.648, 8.356, 19.976], [1.057, 9.867, 18.752], [4.118, 3.139, 17.859], [6.992, 9.405, 16.572], [2.982, 6.585, 21.743], [1.23, 6.908, 18.74], [5.508, 6.585, 21.945], [4.391, 1.333, 22.232], [0.583, 4.836, 23.757], [8.997, 4.878, 15.532], [8.231, 10.084, 21.748], [6.979, 10.084, 23.331], [9.642, 4.834, 22.232], [8.274, 8.334, 23.705], [2.717, 3.594, 16.256], [0.583, 8.331, 23.758], [2.999, 6.452, 19.581], [2.892, 10.228, 19.579], [9.103, 1.288, 19.946], [1.533, 3.027, 18.004], [6.631, 7.65, 17.34], [6.879, 5.007, 19.595], [8.23, 6.584, 21.749], [0.258, 6.583, 21.938], [5.832, 4.834, 23.756], [6.455, 2.715, 18.67], [0.508, 0.904, 16.522], [4.395, 4.834, 22.227], [5.83, 1.333, 23.758], [2.977, 3.079, 21.744], [3.022, 1.335, 23.707], [4.239, 4.717, 20.111], [8.228, 3.087, 21.747], [6.845, 8.248, 20.019], [5.51, 10.085, 21.939], [0.462, 0.407, 13.625], [10.337, 2.123, 11.731], [8.559, 1.721, 11.601], [1.493, 1.121, 15.072], [8.837, 9.716, 17.87], [5.262, 1.283, 17.907], [5.471, 4.561, 18.352], [0.626, 8.369, 14.206], [3.047, 7.397, 14.111], [3.741, 0.225, 17.852], [4.598, 7.73, 11.933], [8.319, 8.352, 15.514], [6.446, 10.466, 18.482], [0.17, 4.758, 15.011], [4.589, 6.754, 15.729], [9.178, 6.512, 17.938], [5.219, 9.098, 15.486], [9.396, 4.931, 20.102], [9.721, 8.455, 12.592], [3.779, 4.856, 15.31], [0.637, 8.244, 16.237], [0.458, 6.218, 14.074], [6.395, 5.095, 16.975], [4.3, 0.146, 15.016]]}, "run_times": ["melt and quench of 2 cells with the learned potential PET-MAD, 64 runs (168 atoms): 2,931 to 5,860 s each on 4 vCPUs (AMD EPYC).", "r²SCAN relaxation, 128 runs (168 atoms): 215 to 11,271 s each on 16 vCPUs (AMD EPYC, Intel Xeon).", "HSE06 single point, 4 runs (168 atoms): 455 to 694 s each on 16 vCPUs (AMD EPYC)."]}